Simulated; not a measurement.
{"formula": "YRhAs", "space_group": "P2_1/m", "property": "Bader charges", "method": {"name": "r²SCAN, with Bader's analysis of the density", "program": "our DFT code", "known_error": "In our tests on over 100 crystals, our DFT code's and VASP's mean charges of an element differed by 0.01 e in the median, and by about 0.3 e at most, in perchlorates, where our DFT code's match a calculation with all the electrons."}, "notes": ["Sites are numbered by element in the order of the structure's list, and are given only where an element's atoms differ by 0.05 e or more.", "A Bader charge is not an oxidation state: in a salt it's usually smaller, and in an alloy it also counts how the atoms share the space.", "Our own script averages the atoms' charges, and gives any maximum of the density on a bond between two like atoms of a non-metal or metalloid to those atoms.", "Electrons between the atoms, as in an electride, count as an atom's unless the density has a maximum there."], "caution": "The crystal's structure or ground state is in some doubt; see the notes after the results.", "structure": {"cell": {"a": 6.886, "b": 4.022, "c": 11.987, "beta": 91.06}, "sites": [["Y", "2e", 0.0271, 0.25, 0.2065], ["Y", "2e", 0.5274, 0.25, 0.1219], ["Y", "2e", 0.6568, 0.25, 0.4215], ["Rh", "2e", 0.1574, 0.25, 0.9559], ["Rh", "2e", 0.6391, 0.25, 0.7059], ["Rh", "2e", 0.9959, 0.25, 0.5892], ["As", "2e", 0.2251, 0.25, 0.417], ["As", "2e", 0.2687, 0.25, 0.7479], ["As", "2e", 0.7737, 0.25, 0.9256]], "relaxed_in": "r²SCAN", "starting_structure": "a calculated one from the Alexandria database"}, "values": {"mean_charges_e": {"Y": 1.68, "Rh": -0.69, "As": -0.99}, "charges_of_unlike_sites_e": {"Rh1": -0.75, "Rh2": -0.77, "Rh3": -0.56, "As1": -0.77, "As2": -1.23, "As3": -0.97}, "mean_basin_volumes_Å3": {"Y": 14.6, "Rh": 19.9, "As": 20.8}}, "ground_state": {"method": "r²SCAN", "program": "our DFT code", "energy_above_hull_meV_per_atom": 47, "magnetic_order": "none"}, "notes_on_the_results": {"notes": ["The remaining notes are on the crystal's structure and ground state.", "Another structure of this formula, one built by analogy with a form of CeRhAs, in space group Pnma, lies 5 meV per atom below the crystal."]}, "run_times": {"this_property": ["Our DFT code, r²SCAN single point with Bader charges (18 atoms, 252 k-points): 52 s on 16 vCPUs (Intel Xeon)."]}}